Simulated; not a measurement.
{"formula": "NaUI4", "space_group": "C2/m", "property": "refractive index and optical absorption", "method": {"name": "r²SCAN+rVV10 by independent particles, moved to HSE06's gap, without excitons, local fields, phonons or spin–orbit coupling", "program": "dft", "known_error": "We have no test on magnets, and in our tests on 54 other crystals with direct gaps over 1.2 eV, it missed the refractive index measured below the gap by 3% on average."}, "notes": ["Spin–orbit coupling, which is left out, splits a partly filled f shell, and may change the gap and this spectrum markedly.", "The onsets share the error of HSE06's gap. We have no test on such magnets, and in our tests on four magnetic dioxides of actinides HSE06 missed the measured gap by 0.3 eV on average.", "Coordinates of k are in the reciprocal axes of the conventional cell.", "The remaining notes are on the crystal's structure and ground state.", "A partly filled 5f shell has several states in r²SCAN, and a calculation can end in one that is up to 0.1 eV per atom above the lowest, with another gap and another ranking of the magnetic orders.", "The ground state's moments on uranium are the spins alone, without the orbital moments that spin–orbit coupling brings. The real moments on uranium, and their order, may be quite different, or they may vanish.", "r²SCAN puts the filled 5f levels of uranium too high and the empty ones too low, so the real gap may be much wider than r²SCAN's, as it was by 1.5 to 2 eV in our tests of three dioxides.", "With spin–orbit coupling a gap in r²SCAN+rVV10 is usually too narrow, so it needn't be nearer the real one than the gap without.", "r²SCAN+rVV10 can choose the wrong magnetic order, or give one to a crystal that really has none."], "caution": "The crystal's structure or ground state is in some doubt; see the notes after the results.", "values": {"refractive_index_at_long_wavelengths": 2.0, "electronic_permittivity": 4.01, "refractive_index_at_589_nm": 2.08, "refractive_index_at_589_nm_by_polarisation": {"at 18° from a": 2.03, "along b": 2.16, "at 28° from c": 2.09}, "birefringence_at_long_wavelengths": 0.096, "birefringence_at_589_nm": 0.13, "abbe_number": null, "onset_of_direct_absorption_at_1_per_μm_eV": 1.88, "onset_above_band_gap_eV": 0.04, "onset_of_direct_absorption_at_10_per_μm_eV": 4.94, "direct_absorption_at_589_nm_per_μm": 5.8, "efficiency_of_an_ideal_solar_cell_0.5_μm_thick_by_direct_absorption_percent": 22.5}, "structure": {"cell": {"a": 14.259, "b": 4.539, "c": 7.797, "beta": 100.22}, "sites": [["Na", "2a", 0, 0, 0], ["U", "2d", 0, 0.5, 0.5], ["I", "4i", 0.1302, 0, 0.3815], ["I", "4i", 0.3749, 0, 0.1331]], "relaxed_in": "r²SCAN+rVV10", "starting_structure": "a calculated one from the Alexandria database"}, "ground_state": {"method": "r²SCAN+rVV10", "program": "dft", "energy_above_hull_meV_per_atom": 49, "magnetic_order": "ferromagnetic", "kind_of_order_is_decided_in_this_method": false}, "notes_on_the_results": {"notes": ["Every transition is moved up by 1.10 eV, which makes the least direct gap 1.88 eV, as in HSE06. The band gap in HSE06 is 1.84 eV, and without phonons nothing is absorbed between the two.", "The transition across r²SCAN+rVV10's least direct gap, at the zone-boundary point k = (1, 0, 0), is weak: its Kane energy 2|p|²/m is 0.22 eV, as a mean over polarisations. No transition at that point up to 3.0 eV higher has a mean Kane energy of 1 eV.", "Some polarisation reaches 1 per μm at 1.88 eV, and at 2.65 eV all of them do, a spread of 0.77 eV. The first polarisation lies along b and the last at 41° from a, 90° apart. In between, the strongest absorption falls back to 1.3 per μm, at 2.56 eV.", "Up to 9 eV, the mean ε₂, smoothed by 0.1 eV, has 5 peaks, of which the lowest in energy and the most prominent are 1.0 at 2.1 eV, 0.73 at 3.1 eV, 4.2 at 5.7 eV and 7.4 at 8.1 eV.", "Light of 589 nm lies above the direct gap, so the index there is the real part of a complex one, which we haven't tested and which can change fast with the wavelength. The mean index doesn't rise from 656 nm to 486, where it is 2.31 and 2.05, so it has no Abbe number.", "Sunlight (AM1.5G) offers 18.6 mA/cm² above the band gap of 1.84 eV, of which a film 500 nm thick on a mirror, with no reflection at its front, absorbs 15.9. With only the radiative loss of a perfect absorber with that gap, a film's efficiency would be 22.5%. That is as uncertain as the absorption near the edge.", "The shift exceeds the gap that it corrects, so the strength of the absorption near the edge is uncertain. Where that absorption is strong, the index is uncertain too, even at long wavelengths. In a magnet one shift for all transitions is crude, and those within an ion's own shell, which colour many such crystals, are missing. Local fields would lower the index and the absorption most for light polarised perpendicular to its layers. In our tests on four layered semiconductors, that index less the one within the layers was 0.2 to 0.6 too high, so a large birefringence may be half the real one, and a small one many times too small or of the wrong sign. With uranium, spin–orbit coupling could lower the edge by anything from almost nothing to about 1.2 eV, and no value from this spectrum is corrected for that. If p, d or f levels of uranium and I form a band edge, spin–orbit coupling mixes them, which can brighten a weak or forbidden transition, though not one that parity forbids, and can shrink the spread between polarisations. r²SCAN+rVV10 misplaces the f levels of uranium, so the transitions from or to them are unreliable.", "The remaining notes are on the crystal's structure and ground state.", "The magnetic order is undecided, since the states that were compared may fill their orbitals differently.", "The gap depends on the magnetic order: on the k-points of the final runs in r²SCAN+rVV10, an order with opposed spins at +5.6 meV per U has a gap about 0.4 eV wider than the given order's."]}, "run_times": {"this_property": ["HSE06 single point with band energies, 2 runs (6 atoms, 36 k-points, bands at 4 k-points, spin-polarised): 3.0 to 5.0 min each on 16 vCPUs.", "PBEsol+U single point, 3 runs (6 atoms, 12 k-points, spin-polarised): 4 to 20 s each on 4 vCPUs (AMD EPYC), summing to 36 s.", "PBEsol+U search for the lowest filling of the orbitals (6 atoms, 12 k-points, spin-polarised, light settings): 33 s on 4 vCPUs (AMD EPYC).", "r²SCAN+rVV10 single point with independent-particle optics, 2 runs (6 atoms, 160 k-points, spin-polarised): 4.0 min (1 k-point for the optics, 24 empty bands) and 4.1 min (54 empty bands, k·p interpolation between the k-points) on 16 vCPUs.", "Together these used 4.4 vCPU-hours."]}}